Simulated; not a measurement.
{"material": "amorphous Sn₄₆In₃₉Ga₁₅ oxide", "family": "amorphous oxide semiconductors", "design": {"base": "Sn", "second": "Ga", "second_percent": 15, "third": "In", "third_percent": 39, "fourth": null, "fourth_percent": 0}, "nominal_atomic_percent": {"Ga": 5.49, "In": 14.29, "O": 63.37, "Sn": 16.85}, "method": "One cell of this glass, which learned potentials quenched from the melt and DFT then relaxed. One cell's values scatter about the glass's. Springs kept the hot anions from pairing. So fast a quench leaves more disorder than a real glass has, and the composition may really crystallise or unmix. VASP then calculated the cells in r²SCAN+rVV10 at one k-point, without spin. A cell counts as relaxed if no force is over 0.15 eV/Å. A learned potential proposes how the ions follow a strain or a field, and directions in which it slides are pinned. That can leave one cell's modulus a fifth too high. The moduli are Voigt's averages, an upper bound. Neighbours are counted within 1.32 times the cation's usual distance to its three nearest anions, and their means are over the cations. The mean bond length averages each kind of bond's median. The formation energy is from the elements' crystals and molecules, whose runs had their own cutoff and k-meshes, with no correction. The electrons' responses are plain r²SCAN's. ε∞ is from our DFT code, by perturbation theory on a 3×3×3 mesh, with the cells as VASP had relaxed them. The ions' part of κ is VASP's, with Born charges from a finite field at one k-point. The spectrum is VASP's, of independent electrons on a 3×3×3 mesh, with the empty bands raised by HSE06's shift. Tauc's line is fitted where α is 30,000 to 200,000 per cm, and no gap is given where it ends well below the cells' lowest transitions. The index is at 633 nm, from our DFT code's ε∞, with that spectrum's dispersion.", "check_against_measurements": {"summary": "Against measurements on dense films and bulk glasses of oxides and oxynitrides, this method's mean error, and its root-mean-square error in a change, were: density 1% low and 5% (45 cases); Young's modulus 18% low and 21% (29 cases); index 1% high and 3% (34 cases); dielectric constant κ 3% low and 37% (76 cases); Tauc gap 13% low and 23% (31 cases, and 1 with no value). Over amorphous materials of all sorts, they were 1% high and 2% for 50 bond lengths, and 1% high and 13% for 53 coordination numbers. No formation energy or thermal conductivity was compared. Those cases had ε∞ from VASP's finite field at one k-point, so the index and κ with our DFT code's ε∞ haven't been compared with measurements.", "properties": {"density": {"bar": "met", "least_change_taken_as_resolved": "12%"}, "Young's modulus": {"bar": "missed, with an error in a change of 21% (23% among films), against a bar of 11% and 64% for predicting no change", "least_change_taken_as_resolved": "26%"}, "refractive index": {"bar": "missed, with an error in a change of 4.1% among films, against a bar of 3.5% and 19% for predicting no change", "least_change_taken_as_resolved": "7%"}, "dielectric constant κ": {"bar": "missed, with an error in a change of 37% (45% among films), against a bar of 15% and 90% for predicting no change", "least_change_taken_as_resolved": "57%"}, "mean bond length": {"bar": "missed, with an error in a change of 2.7% among films, against a bar of 2% and 22% for predicting no change", "least_change_taken_as_resolved": "4%"}, "mean coordination number": {"bar": "missed, with an error in a change of 13% (15% among films), against a bar of 10% and 69% for predicting no change", "least_change_taken_as_resolved": "17%"}}}, "atoms_in_the_cell": {"Ga": 6, "In": 14, "O": 64, "Sn": 17}, "density_g_per_cm3": 6.592, "youngs_modulus_gpa": 128.1, "mean_coordination": 5.73, "mean_bond_length_angstrom": 2.089, "formation_energy_ev_per_atom": -1.81, "static_dielectric_constant": 14.201, "refractive_index": 2.133, "tauc_gap_ev": 2.311, "bulk_modulus_gpa": 128.574, "shear_modulus_gpa": 48.015, "electronic_dielectric_constant": 4.308, "hse06_gap_between_levels_at_gamma_ev": 2.137, "failures": [], "structure_from_the_learned_potential": {"cubic_cell_side_angstrom": 10.861, "positions_angstrom": {"Ga": [[0.27, 2.041, 10.164], [7.816, 9.817, 6.068], [6.202, 5.575, 7.149], [5.051, 9.259, 5.431], [10.676, 2.509, 2.556], [0.631, 3.979, 7.688]], "In": [[2.693, 0.853, 7.823], [10.458, 4.991, 5.281], [2.18, 8.843, 9.802], [5.17, 8.985, 8.539], [0.026, 7.627, 3.042], [0.615, 5.252, 0.035], [6.319, 0.538, 3.232], [7.837, 0.569, 0.146], [2.865, 1.378, 4.25], [5.654, 3.957, 3.986], [5.674, 1.469, 6.346], [4.383, 0.118, 0.31], [2.594, 5.235, 3.01], [8.908, 1.998, 5.467]], "O": [[7.495, 4.859, 8.311], [6.678, 2.25, 4.572], [3.829, 7.668, 9.54], [0.348, 5.787, 7.236], [7.111, 2.403, 10.066], [10.308, 4.064, 1.538], [1.056, 7.284, 10.618], [7.605, 1.817, 7.136], [3.534, 10.313, 9.135], [9.012, 6.649, 6.116], [7.65, 10.043, 2.026], [5.211, 4.482, 10.315], [10.521, 9.183, 1.622], [6.141, 1.382, 1.308], [5.129, 9.533, 2.184], [4.888, 0.1, 4.706], [4.609, 1.712, 8.103], [7.317, 7.004, 2.621], [9.442, 1.593, 9.41], [0.94, 1.915, 0.97], [0.146, 0.661, 3.721], [8.963, 9.21, 7.366], [2.779, 5.026, 9.534], [0.124, 3.783, 9.508], [9.25, 10.084, 10.178], [6.085, 9.879, 10.452], [9.82, 9.021, 4.269], [4.075, 2.648, 5.36], [2.353, 3.048, 7.852], [4.871, 4.331, 7.375], [10.258, 0.48, 6.511], [6.35, 7.148, 8.173], [1.28, 6.362, 4.207], [3.991, 5.132, 4.453], [8.041, 7.887, 0.107], [9.414, 6.006, 3.719], [9.203, 1.335, 1.81], [0.264, 8.922, 8.828], [2.332, 4.613, 1.083], [9.815, 3.243, 4.131], [10.123, 6.597, 1.267], [5.788, 6.833, 0.273], [7.213, 4.068, 2.505], [4.619, 3.626, 2.079], [7.887, 4.861, 0.134], [6.177, 10.202, 6.945], [3.622, 2.07, 10.569], [6.619, 5.442, 5.348], [9.738, 3.421, 7.073], [1.256, 3.822, 5.803], [3.303, 6.911, 1.767], [6.814, 8.563, 5.097], [2.738, 9.682, 0.804], [2.153, 0.298, 5.86], [0.827, 8.465, 6.287], [3.521, 0.94, 2.338], [8.146, 0.133, 4.617], [1.696, 9.012, 3.797], [3.01, 6.166, 6.785], [1.828, 3.018, 3.222], [3.85, 8.809, 6.739], [9.414, 6.832, 9.234], [0.97, 0.724, 9.034], [4.064, 8.077, 4.258]], "Sn": [[3.176, 4.308, 6.145], [10.069, 10.673, 8.425], [3.999, 3.443, 9.053], [10.212, 7.492, 7.485], [2.561, 7.611, 5.594], [9.479, 10.482, 2.813], [3.895, 6.127, 10.791], [7.764, 6.908, 4.577], [2.824, 2.631, 1.459], [0.489, 10.178, 5.216], [10.037, 8.216, 10.73], [6.554, 8.436, 1.284], [8.312, 3.053, 8.533], [3.275, 8.807, 2.505], [6.292, 3.425, 0.804], [8.731, 5.265, 1.933], [7.418, 6.377, 9.756]]}}, "structure_relaxed_by_dft": {"cubic_cell_side_angstrom": 10.848, "positions_angstrom": {"Ga": [[0.265, 2.032, 10.155], [7.807, 9.809, 6.06], [6.19, 5.577, 7.133], [5.041, 9.249, 5.426], [10.666, 2.503, 2.554], [0.633, 3.975, 7.678]], "In": [[2.699, 0.844, 7.816], [10.457, 4.983, 5.271], [2.172, 8.845, 9.795], [5.165, 8.978, 8.535], [0.035, 7.62, 3.035], [0.618, 5.248, 0.031], [6.306, 0.543, 3.226], [7.815, 0.556, 0.133], [2.85, 1.373, 4.246], [5.653, 3.956, 3.976], [5.667, 1.469, 6.343], [4.377, 0.121, 0.311], [2.587, 5.234, 3.014], [8.896, 2.0, 5.453]], "O": [[7.479, 4.85, 8.304], [6.673, 2.253, 4.569], [3.819, 7.66, 9.528], [0.374, 5.79, 7.216], [7.103, 2.402, 10.048], [10.296, 4.057, 1.524], [1.054, 7.286, 10.623], [7.597, 1.812, 7.13], [3.541, 10.307, 9.141], [8.984, 6.638, 6.126], [7.636, 10.022, 2.023], [5.204, 4.479, 10.298], [10.499, 9.181, 1.621], [6.131, 1.382, 1.304], [5.123, 9.515, 2.192], [4.869, 0.102, 4.693], [4.617, 1.703, 8.108], [7.308, 6.989, 2.617], [9.429, 1.583, 9.383], [0.95, 1.906, 0.972], [0.141, 0.667, 3.708], [8.951, 9.195, 7.362], [2.763, 5.014, 9.516], [0.101, 3.78, 9.498], [9.236, 10.067, 10.159], [6.084, 9.863, 10.442], [9.799, 9.005, 4.264], [4.066, 2.631, 5.354], [2.343, 3.03, 7.852], [4.88, 4.302, 7.359], [10.235, 0.47, 6.492], [6.343, 7.151, 8.164], [1.285, 6.368, 4.216], [3.992, 5.123, 4.446], [8.026, 7.88, 0.101], [9.414, 6.002, 3.72], [9.189, 1.336, 1.792], [0.271, 8.908, 8.805], [2.333, 4.619, 1.08], [9.802, 3.249, 4.119], [10.1, 6.595, 1.272], [5.774, 6.817, 0.277], [7.215, 4.046, 2.503], [4.619, 3.63, 2.07], [7.875, 4.86, 0.139], [6.166, 10.191, 6.943], [3.62, 2.075, 10.555], [6.603, 5.444, 5.327], [9.726, 3.424, 7.051], [1.268, 3.816, 5.782], [3.299, 6.909, 1.772], [6.803, 8.554, 5.078], [2.734, 9.667, 0.811], [2.143, 0.291, 5.859], [0.817, 8.444, 6.271], [3.527, 0.941, 2.334], [8.133, 0.137, 4.599], [1.683, 9.032, 3.778], [3.063, 6.154, 6.796], [1.822, 3.02, 3.217], [3.827, 8.82, 6.75], [9.408, 6.81, 9.228], [0.972, 0.71, 9.021], [4.045, 8.056, 4.268]], "Sn": [[3.182, 4.296, 6.136], [10.059, 10.656, 8.408], [3.996, 3.436, 9.038], [10.2, 7.475, 7.481], [2.562, 7.596, 5.625], [9.456, 10.471, 2.805], [3.879, 6.117, 10.774], [7.761, 6.904, 4.57], [2.825, 2.634, 1.458], [0.487, 10.161, 5.203], [10.017, 8.207, 10.722], [6.541, 8.419, 1.283], [8.309, 3.051, 8.518], [3.269, 8.799, 2.512], [6.289, 3.422, 0.797], [8.725, 5.252, 1.938], [7.407, 6.368, 9.743]]}}, "run_times": ["r²SCAN response to a field in our DFT code, 4 runs (101 atoms): 29 to 32 s each on one H100."]}